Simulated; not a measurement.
{"material": "amorphous Al₇₃Mg₂₇ oxide", "family": "amorphous high-κ oxides", "design": {"base": "Al", "second": "Mg", "second_percent": 27, "third": null, "third_percent": 0, "fourth": null, "fourth_percent": 0, "nitrogen": 0}, "nominal_atomic_percent": {"Al": 30.87, "Mg": 11.42, "O": 57.72}, "method": "One cell of this glass, which learned potentials quenched from the melt and DFT then relaxed. One cell's values scatter about the glass's. Springs kept the hot anions from pairing. So fast a quench leaves more disorder than a real glass has, and the composition may really crystallise or unmix. VASP then calculated the cells in r²SCAN+rVV10 at one k-point, without spin. A cell counts as relaxed if no force is over 0.15 eV/Å. A learned potential proposes how the ions follow a strain or a field, and directions in which it slides are pinned. That can leave one cell's modulus a fifth too high. The moduli are Voigt's averages, an upper bound. Neighbours are counted within 1.32 times the cation's usual distance to its three nearest anions, and their means are over the cations. The mean bond length averages each kind of bond's median. The formation energy is from the elements' crystals and molecules, whose runs had their own cutoff and k-meshes, with no correction. The electrons' responses are plain r²SCAN's. The spectrum is of independent electrons on a finer mesh, with the empty bands raised by HSE06's shift. Tauc's line is fitted where α is 30,000 to 200,000 per cm, and no gap is given where it ends well below the cells' lowest transitions. The index is at 633 nm, from ε∞ in a finite field, with that spectrum's dispersion.", "check_against_measurements": {"summary": "Against measurements on dense films and bulk glasses of oxides and oxynitrides, this method's mean error, and its root-mean-square error in a change, were: density 1% low and 5% (45 cases); Young's modulus 18% low and 21% (29 cases); index 1% high and 3% (34 cases); dielectric constant κ 3% low and 37% (76 cases); Tauc gap 13% low and 23% (31 cases, and 1 with no value). Over amorphous materials of all sorts, they were 1% high and 2% for 50 bond lengths, and 1% high and 13% for 53 coordination numbers. No formation energy or thermal conductivity was compared.", "properties": {"density": {"bar": "met", "least_change_taken_as_resolved": "12%"}, "Young's modulus": {"bar": "missed, with an error in a change of 21% (23% among films), against a bar of 11% and 64% for predicting no change", "least_change_taken_as_resolved": "26%"}, "refractive index": {"bar": "missed, with an error in a change of 4.1% among films, against a bar of 3.5% and 19% for predicting no change", "least_change_taken_as_resolved": "7%"}, "dielectric constant κ": {"bar": "missed, with an error in a change of 37% (45% among films), against a bar of 15% and 90% for predicting no change", "least_change_taken_as_resolved": "57%"}, "Tauc gap": {"bar": "missed, with an error in a change of 23%, against a bar of 9% and 39% for predicting no change", "least_change_taken_as_resolved": "26%"}, "mean bond length": {"bar": "missed, with an error in a change of 2.7% among films, against a bar of 2% and 22% for predicting no change", "least_change_taken_as_resolved": "4%"}, "mean coordination number": {"bar": "missed, with an error in a change of 13% (15% among films), against a bar of 10% and 69% for predicting no change", "least_change_taken_as_resolved": "17%"}}}, "atoms_in_the_cell": {"Al": 30, "Mg": 11, "O": 56}, "density_g_per_cm3": 2.874, "youngs_modulus_gpa": 126.965, "mean_coordination": 4.366, "mean_bond_length_angstrom": 1.843, "formation_energy_ev_per_atom": -3.147, "static_dielectric_constant": 7.17, "refractive_index": 1.633, "tauc_gap_ev": 5.293, "bulk_modulus_gpa": 106.951, "shear_modulus_gpa": 48.752, "electronic_dielectric_constant": 2.624, "hse06_gap_between_levels_at_gamma_ev": 5.047, "failures": [], "structure_from_the_learned_potential": {"cubic_cell_side_angstrom": 10.448, "positions_angstrom": {"Al": [[4.122, 0.779, 7.356], [4.721, 2.567, 4.593], [10.006, 3.694, 4.746], [6.133, 6.795, 5.412], [7.15, 8.54, 2.242], [9.392, 0.069, 7.732], [7.154, 2.556, 1.256], [6.526, 4.984, 8.277], [2.017, 7.83, 3.47], [2.951, 0.474, 3.102], [1.287, 9.903, 5.853], [6.851, 5.55, 2.312], [3.147, 7.269, 6.06], [1.969, 2.698, 0.789], [4.445, 8.315, 8.936], [1.321, 4.98, 7.067], [9.978, 9.101, 3.199], [4.101, 1.036, 10.137], [4.287, 5.648, 3.54], [3.148, 8.95, 0.911], [7.775, 1.669, 4.12], [6.772, 9.3, 7.458], [0.432, 1.299, 3.157], [9.829, 2.26, 9.971], [8.482, 10.24, 10.199], [9.607, 5.302, 9.216], [5.774, 0.31, 1.885], [8.794, 3.067, 7.322], [3.719, 3.683, 9.034], [8.367, 9.141, 5.218]], "Mg": [[5.697, 10.011, 4.797], [4.138, 5.69, 0.427], [9.971, 7.897, 7.991], [2.205, 2.39, 6.499], [1.632, 10.292, 8.998], [6.579, 1.825, 9.01], [7.477, 7.458, 9.988], [0.234, 7.761, 0.601], [1.922, 4.829, 4.24], [7.007, 4.368, 5.463], [9.846, 4.608, 1.701]], "O": [[2.243, 8.509, 5.156], [5.67, 1.793, 0.51], [4.537, 1.035, 3.64], [2.412, 3.897, 7.911], [9.164, 8.539, 9.851], [2.355, 0.509, 7.056], [5.142, 5.403, 2.041], [8.554, 8.996, 7.042], [6.772, 5.787, 4.077], [4.471, 6.854, 4.899], [2.706, 6.277, 3.075], [7.291, 6.998, 1.443], [10.169, 5.88, 0.291], [8.182, 1.879, 0.005], [3.846, 4.046, 4.15], [1.614, 0.649, 4.419], [7.596, 0.146, 8.599], [2.0, 1.833, 2.347], [0.234, 3.007, 0.827], [10.051, 0.591, 9.423], [0.487, 7.805, 2.602], [8.361, 8.505, 3.489], [5.446, 10.271, 6.76], [1.681, 8.918, 10.432], [5.771, 9.292, 2.962], [2.367, 1.482, 10.048], [7.573, 0.236, 5.005], [7.768, 4.139, 1.743], [4.026, 10.081, 8.995], [7.14, 3.323, 7.897], [6.723, 8.372, 5.668], [3.567, 7.627, 7.648], [10.09, 0.073, 2.227], [8.816, 4.112, 5.918], [2.054, 5.958, 5.858], [7.108, 1.388, 2.532], [0.132, 6.014, 7.913], [9.432, 1.546, 6.865], [4.55, 2.077, 8.684], [0.14, 4.653, 3.45], [6.188, 8.171, 8.678], [10.16, 9.412, 4.941], [6.485, 2.78, 4.638], [5.045, 4.868, 9.223], [4.12, 7.674, 0.142], [7.911, 5.772, 9.047], [2.777, 9.181, 2.656], [9.75, 3.564, 8.762], [0.477, 9.5, 7.482], [0.969, 3.666, 5.785], [3.057, 3.975, 0.249], [6.271, 5.643, 6.691], [4.104, 0.031, 1.161], [9.51, 2.195, 3.927], [7.194, 9.738, 0.896], [4.09, 2.129, 6.128]]}}, "structure_relaxed_by_dft": {"cubic_cell_side_angstrom": 10.446, "positions_angstrom": {"Al": [[4.12, 0.779, 7.355], [4.721, 2.566, 4.591], [10.005, 3.691, 4.746], [6.138, 6.79, 5.405], [7.138, 8.542, 2.24], [9.391, 0.063, 7.733], [7.148, 2.554, 1.252], [6.529, 4.983, 8.274], [2.007, 7.826, 3.468], [2.952, 0.475, 3.087], [1.285, 9.897, 5.855], [6.855, 5.552, 2.31], [3.155, 7.262, 6.056], [1.965, 2.706, 0.793], [4.451, 8.319, 8.935], [1.326, 4.972, 7.06], [9.965, 9.099, 3.2], [4.099, 1.04, 10.139], [4.274, 5.648, 3.529], [3.151, 8.949, 0.917], [7.77, 1.667, 4.122], [6.774, 9.295, 7.455], [0.432, 1.295, 3.164], [9.826, 2.26, 9.973], [8.469, 10.246, 10.201], [9.61, 5.296, 9.211], [5.757, 0.32, 1.912], [8.79, 3.062, 7.317], [3.721, 3.683, 9.034], [8.362, 9.139, 5.217]], "Mg": [[5.69, 9.991, 4.804], [4.15, 5.69, 0.421], [9.966, 7.888, 7.979], [2.202, 2.383, 6.504], [1.62, 10.295, 9.003], [6.573, 1.821, 9.003], [7.483, 7.456, 9.984], [0.23, 7.773, 0.594], [1.923, 4.815, 4.233], [7.014, 4.373, 5.457], [9.852, 4.626, 1.699]], "O": [[2.237, 8.496, 5.158], [5.658, 1.801, 0.512], [4.545, 1.043, 3.62], [2.409, 3.89, 7.914], [9.159, 8.548, 9.846], [2.354, 0.501, 7.062], [5.146, 5.411, 2.041], [8.552, 8.996, 7.038], [6.803, 5.794, 4.075], [4.476, 6.844, 4.891], [2.695, 6.274, 3.068], [7.291, 7.002, 1.437], [10.174, 5.89, 0.281], [8.18, 1.868, 0.009], [3.85, 4.043, 4.138], [1.62, 0.64, 4.417], [7.591, 0.143, 8.596], [1.992, 1.839, 2.351], [0.231, 3.021, 0.824], [10.049, 0.592, 9.424], [0.477, 7.803, 2.601], [8.35, 8.504, 3.491], [5.44, 10.262, 6.761], [1.69, 8.913, 10.427], [5.759, 9.286, 2.966], [2.365, 1.485, 10.053], [7.56, 0.232, 5.001], [7.765, 4.139, 1.735], [4.037, 10.081, 9.002], [7.137, 3.321, 7.897], [6.72, 8.368, 5.674], [3.577, 7.629, 7.643], [10.083, 0.075, 2.229], [8.821, 4.119, 5.921], [2.068, 5.945, 5.854], [7.102, 1.394, 2.535], [0.129, 6.003, 7.899], [9.437, 1.545, 6.866], [4.543, 2.08, 8.681], [0.146, 4.644, 3.447], [6.192, 8.167, 8.68], [10.153, 9.414, 4.941], [6.486, 2.782, 4.643], [5.049, 4.867, 9.218], [4.126, 7.675, 0.144], [7.912, 5.767, 9.05], [2.77, 9.177, 2.658], [9.737, 3.559, 8.761], [0.478, 9.496, 7.482], [0.975, 3.661, 5.78], [3.061, 3.979, 0.25], [6.281, 5.644, 6.688], [4.094, 0.038, 1.171], [9.502, 2.193, 3.928], [7.187, 9.744, 0.904], [4.082, 2.116, 6.118]]}}, "run_times": ["melt and quench on the learned potential PET-MAD-S 1.6 (with VASP's single points, to correct its pressure), 6 runs (97 to 99 atoms): 4,698 to 5,526 s each on 4 vCPUs (AMD EPYC).", "r²SCAN+rVV10 relaxation in VASP, 6 runs (97 to 99 atoms): 175 to 290 s each on 16 vCPUs (AMD EPYC).", "r²SCAN response to a field in VASP, 4 runs (97 atoms): 629 to 926 s each on 16 vCPUs (AMD EPYC).", "r²SCAN+rVV10 force constants in VASP, 4 runs (97 atoms): 505 to 742 s each on 16 vCPUs (AMD EPYC).", "r²SCAN+rVV10 elastic constants in VASP, 6 runs (97 to 99 atoms): 502 to 2,207 s each on 16 vCPUs (AMD EPYC).", "HSE06 levels in VASP, 4 runs (97 atoms): 122 to 129 s each on 16 vCPUs (AMD EPYC).", "r²SCAN optical spectrum in VASP, 4 runs (97 atoms): 260 to 531 s each on 16 vCPUs (AMD EPYC, Intel Xeon)."]}